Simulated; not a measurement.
{"formula": "K2TeI4Cl2", "space_group": "C2/m", "property": "relaxed structure and formation energy", "method": {"name": "r²SCAN+rVV10", "program": "our DFT code"}, "notes": ["The values with spin–orbit coupling rest on a further run, with no atom moved. All the others leave it out. In our tests on six compounds, our DFT code and VASP differed by 0.01 eV per atom on average in the coupling's effect on the formation energy.", "The hull is built from a list of measured and predicted phases of these elements, in the same method. Most of those were relaxed by a learned potential and then loosely by DFT, which in a few left the potential's cell as it was.", "The formation energy is relative to bcc K, trigonal Te, solid I₂ and Cl₂ molecules.", "Our list of phases has no other structure of this formula, so none was compared.", "The gap of a halide in r²SCAN+rVV10 is typically 25 to 35% too narrow, by our tests.", "With spin–orbit coupling a gap in r²SCAN+rVV10 is usually too narrow, so it needn't be nearer the real one than the gap without."], "values": {"formation_energy_eV_per_atom": -1.056, "energy_above_hull_meV_per_atom": 33, "cohesive_energy_eV_per_atom": 2.48, "band_gap_eV": 1.67, "gap_is_direct": false, "least_direct_gap_eV": 2.02, "density_g_per_cm3": 3.93, "volume_Å3_per_atom": 36.86, "magnetic_order": "none", "formation_energy_with_spin_orbit_eV_per_atom": -1.046, "band_gap_with_spin_orbit_eV": 1.56, "least_direct_gap_with_spin_orbit_eV": 1.75, "dimensions_of_bonding": 3, "is_polar": false, "nearest_neighbours_Å": {"Te–Cl": 2.56, "Te–I": 2.94, "K–Cl": 3.17}, "neighbours": {"K": "1 Cl at 3.17 Å and 8 I at 3.77 to 3.96 Å [2 more Cl at 4.05 Å]", "Te": "2 Cl at 2.56 Å (180° apart) and 4 I at 2.94 Å [TeCl₂I₄ octahedron]", "I": "1 Te at 2.94 Å and 4 K at 3.77 to 3.96 Å", "Cl": "1 Te at 2.56 Å and 1 K at 3.17 Å"}, "lowest_mixture_of_other_formulas": [{"formula": "TeI4", "space_group": "Pnma", "share_of_atoms": 0.556, "formation_energy_eV_per_atom": -0.13, "structure_is_from": "the Materials Project"}, {"formula": "KCl", "space_group": "Fm-3m", "share_of_atoms": 0.444, "formation_energy_eV_per_atom": -2.288, "structure_is_from": "the Materials Project"}], "energy_above_that_mixture_meV_per_atom": 33}, "structure": {"cell": {"a": 13.03, "b": 8.097, "c": 8.088, "beta": 128.96}, "sites": [["K", "4i", 0.2504, 0, 0.7921], ["Te", "2a", 0, 0, 0], ["I", "8j", 0.0388, 0.2556, 0.2923], ["Cl", "4i", 0.2461, 0, 0.1802]], "relaxed_in": "r²SCAN+rVV10", "before_relaxation": {"source": "a calculated one, made by putting other elements into a structure from the Materials Project or the Crystallography Open Database and relaxing it with the learned potential PET-OMat", "space_group": "C2/m", "cell": {"a": 13.672, "b": 8.303, "c": 8.081, "beta": 124.74}, "sites": [["K", "4i", 0.2442, 0, 0.7579], ["Te", "2a", 0, 0, 0], ["I", "8j", 0.0474, 0.2523, 0.2966], ["Cl", "4i", 0.2215, 0, 0.1274]]}}, "notes_on_the_results": {"notes": ["DFT reaches this structure both by itself and after a learned potential has taken the relaxation's first steps. No distortion of lower symmetry was looked for, except any that an order of spins or orbitals brings, so the crystal may be unstable against one.", "No moments survive from a start with parallel spins.", "The band gap is indirect, from the zone-boundary point k = (0.5, 0.5, −0.5) to the zone-boundary point k = (1, 0, −0.5). The least direct gap lies at the zone-boundary point k = (1, 0, −0.5). Here k is in the reciprocal axes of the conventional cell."], "on_the_method": {"known_error": "On compounds with a large volume per atom in our tests, it missed measured formation enthalpies by 0.06 eV per atom and volumes by 1.7% on average. Its competing phases and elements may have used any of our builds. Put on one zero, their energies agreed within 0.13 meV per atom in nine of ten, but about one magnetic run in fifty ended in another state."}}, "run_times": {"relaxation_and_ground_state": ["The learned potential PET-MAD, first guess at the structure, which DFT may not use (9 atoms): 8 s on 4 vCPUs (AMD EPYC).", "Our DFT code, r²SCAN+rVV10 single point, 3 runs (9 atoms): from 10 s (24 k-points) to 15 s (3×3×3 k-mesh, spin-polarised) on 4 vCPUs (Intel Xeon), summing to 40 s.", "Our DFT code, r²SCAN+rVV10 relaxation, 3 runs (9 atoms): from 9 s (16 k-points, 2 steps) to 23 s (3×3×3 k-mesh, 7 steps) on 4 vCPUs (Intel Xeon), summing to 49 s.", "Our DFT code, r²SCAN+rVV10 relaxation (9 atoms, 5×5×5 k-mesh, 2 steps): 8 s on 16 vCPUs (Intel Xeon).", "Our DFT code, r²SCAN+rVV10 single point with band energies, 2 runs (9 atoms, 3×3×3 k-mesh): 8 s (bands at 69 k-points) and 10 s (bands at 48 k-points) on 16 vCPUs (Intel Xeon).", "Our DFT code, r²SCAN+rVV10 single point with band energies (9 atoms, 3×3×3 k-mesh, bands at 15 k-points): 14 s on 4 vCPUs (Intel Xeon).", "Our DFT code, r²SCAN+rVV10+SOC single point with band energies, 2 runs (9 atoms, 24 k-points): 9 s (with a search for the band edges over many further k-points) and 11 s (bands at 10 k-points) on 16 vCPUs (Intel Xeon).", "Together these used 20 vCPU-minutes."]}}